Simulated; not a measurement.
{"formula": "Ga2AlSb3", "space_group": "I-4m2", "property": "dielectric response", "method": {"name": "r²SCAN perturbation theory for the field, and r²SCAN+rVV10 finite displacements for the vibrations, at 0 K", "program": "dft", "known_error": "In our tests against measurements, in r²SCAN, electronic permittivities of main-group and closed-shell compounds were typically 4% too high (65 crystals), and static ones under 20 were 4% off (85, mostly measured at room temperature)."}, "notes": ["In our tests on crystals that have gaps under 1.5 eV and no Pb or Bi, the electronic permittivity was up to 40% off.", "The indices and the reflectance, at normal incidence, hold well below the gap and above the vibrations, and the polarisability is by Clausius and Mossotti's relation. A single permittivity is a mean over directions, and the single index and the reflectance follow from the mean electronic permittivity. The principal indices are listed lowest first, and the birefringence is their spread.", "Tensors have x along a and y in the plane of a and b, and a Born tensor is that of the atom at its site's listed position, with a row for each direction of the field. An element's sites are numbered in the structure's order.", "The listed frequencies are harmonic, at Γ and transverse, with each degenerate set given once. Stability away from Γ wasn't calculated.", "The static permittivity is for a cell that keeps its shape, so it leaves out any part from a piezoelectric strain.", "The values leave out spin–orbit coupling.", "The remaining notes are on the crystal's structure and ground state.", "Without spin–orbit coupling, a narrow gap in r²SCAN+rVV10 of a compound of Sb, Te, Hg or Tl can be too wide as well as too narrow.", "With spin–orbit coupling a gap in r²SCAN+rVV10 is usually too narrow, so it needn't be nearer the real one than the gap without."], "caution": "Some of these results are doubtful; see the notes after them.", "structure": {"cell": {"a": 4.329, "c": 18.37}, "sites": [["Ga", "4e", 0, 0, 0.3328], ["Al", "2a", 0, 0, 0], ["Sb", "2c", 0, 0.5, 0.25], ["Sb", "4f", 0, 0.5, 0.584]], "relaxed_in": "r²SCAN+rVV10", "starting_structure": "a guess, made by putting other elements into another crystal's structure, and relaxing or resizing it with learned potentials"}, "values": {"static_permittivity": 14.4, "electronic_permittivity": 13.2, "ionic_permittivity": 1.21, "refractive_index": 3.63, "principal_refractive_indices": [3.622, 3.629, 3.629], "birefringence": 0.007, "reflectance_below_the_gap": 0.322, "electronic_polarisability_Å3_per_formula_unit": 33.0, "static_permittivity_tensor": [[14.4, 0, 0], [0, 14.4, 0], [0, 0, 14.3]], "electronic_permittivity_tensor": [[13.2, 0, 0], [0, 13.2, 0], [0, 0, 13.1]], "born_charges_e": [{"site": "Ga", "mean": 1.79, "tensor": [[1.77, 0, 0], [0, 1.85, 0], [0, 0, 1.76]]}, {"site": "Al", "mean": 1.68, "tensor": [[1.61, 0, 0], [0, 1.61, 0], [0, 0, 1.83]]}, {"site": "Sb1", "mean": -1.62, "tensor": [[-1.65, 0, 0], [0, -1.65, 0], [0, 0, -1.56]]}, {"site": "Sb2", "mean": -1.82, "tensor": [[-1.8, 0, 0], [0, -1.77, 0], [0, 0, -1.89]]}], "infrared_active_frequencies_cm-1": [57, 62, 138, 207, 218, 224, 311, 336], "permittivity_that_each_adds": [0.01, 0.04, 0.01, 0.04, 0.42, 0.27, 0.3, 0.13], "other_optical_frequencies_cm-1": [129, 221], "highest_polar_longitudinal_frequency_cm-1": 341}, "ground_state": {"method": "r²SCAN+rVV10", "program": "dft", "energy_above_hull_meV_per_atom": 3, "magnetic_order": "none"}, "notes_on_the_results": {"notes": ["The least direct gap is only 0.84 eV in r²SCAN, whose gaps are usually too narrow, so the electronic permittivity and the figures that follow from it may be too large. In our tests r²SCAN's ε∞ was 7% above measurement in GaAs, but 29% in Cu₂O, whose band edge has d states.", "Of the 1.21 that the ions add to the mean permittivity, 0.42 comes from the vibration at 218 cm⁻¹ (kinetic energy 61% Ga and 38% Sb), 0.30 from that at 311 cm⁻¹ (81% Al and 18% Sb) and 0.27 from that at 224 cm⁻¹ (67% Ga and 33% Sb). The polar vibrations' mean frequency, weighted by what each adds and taken over inverse squares, is 244 cm⁻¹. That leaves out those under 207 cm⁻¹, which together add only 0.06.", "The lowest optical vibration's kinetic energy is 59% Sb and 41% Ga, and the highest one's 91% Al."]}, "run_times": {"this_property": ["r²SCAN+rVV10 finite-difference Γ-point phonons with their ground state (6 atoms, 147 k-points): 28 s on 16 vCPUs (AMD EPYC).", "r²SCAN DFPT permittivity and Born charges with their ground state (6 atoms, 147 k-points, 1,176-point k-mesh for the density and further k-points of its own for the field's response): 60 s on 16 vCPUs (AMD EPYC).", "Together these used 23 vCPU-minutes."]}}